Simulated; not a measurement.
{"subject": "A step of wet etching: the Si–N bond of Si(OH)F₂–NHSiH₃, attacked in water by HF, with 3 further water molecules", "context": "The cluster is a free molecule that stands for one site of silicon nitride, with no lattice to hold it. The etchant is met in dilute HF. Clusters and etchants are crossed systematically, so this needn't be a workable etch, and one step's rate isn't a film's etch rate.", "cluster_smiles": "O[Si:1](F)(F)[NH:2][SiH3]", "etchant_smiles": "[FH:3]", "numbered_atoms": "1 is the centre, 2 leaves it, and 3 or an atom like it attacks. Protons on N, O, S and halogens are free to move, so the names are of the starting forms.", "total_charge": 0, "method": {"search": "A learned potential (OrbMol-v2), with a correction for the solvent that we fitted to DFT, searched at random for the complexes, intermediates and saddles, with protons passing directly or by way of the other molecules. It kept only paths on which the named etchant breaks the named bond, though a water may bind the centre too, and which leave the cluster's other bonds whole. So an attack by another of the molecules, on another bond or on a capping group may be faster. Most of that search ran on a quicker network that we taught to copy the potential, which then refined the lowest. All structures are closed shells, so no path by way of radicals, or of the solid's own electrons and holes, was searched.", "structures_and_vibrations": "B3LYP-D4 in PySCF, in a C-PCM continuum of water with SMD's radii (but at least 2 Å for metals), then converged the lowest candidates, followed each saddle downhill to both its ends by relaxations in short steps, and gave the vibrations, by differences of its forces. Its basis is def2-SVP on H to F, and def2-TZVP on heavier atoms without the main groups' f functions, with diffuse functions on N, chalcogens and halogens. Every structure, vibration and energy here is from DFT or beyond. ", "energies": "Final energies are single points by PySCF, in the def2-TZVPD basis with density fitting, in SMD's continuum of water at 25 °C, with SMD18's radii for Br and I and at least 2 Å for each metal. Elements past Kr have def2's scalar-relativistic core potentials, and there is no other relativity, no spin–orbit coupling and no counterpoise correction. The second continuum is C-PCM, with 1.2 times the van der Waals radii (1.32 Å for H, and at least 2.4 Å for metals) and no surface tensions. The values in a vacuum are on the same structures. There most ions with two or more negative charges don't bind their last electrons, which only the basis holds in. CCSD(T) is a composite estimate of its basis limit in a vacuum, with ωB97M-V's solvation energy added: Hartree–Fock in quadruple zeta, MP2's correlation extrapolated from triple and quadruple zeta (both by PySCF), and Psi4's DLPNO-CCSD(T) less its local MP2 in triple zeta, with its normal cut-offs, but for a tight one on pairs and looser ones on triples. The bases are jun-cc-pV(n+d)Z for H, B to F and Al to Cl, cc-pwCVnZ for the d block, and aug-cc-pwCVnZ less its highest diffuse shell for the heavier p block, with core potentials from Cu on. The d block's outer cores and the heavier p block's d shells are correlated, and other cores are frozen. On 14 small reactions of ours, the local approximation was 0.014 eV (0.6% of their mean size) from canonical CCSD(T) on average, and at most 0.04 eV (3%), and bound every complex a little too weakly.", "charges_and_bond_orders": "Charges, Wiberg's bond orders (both in intrinsic atomic orbitals) and frontier levels are ωB97M-V's in SMD. Atoms are numbered by their lines in that point's own structure, and angles are in degrees.", "free_energies": "A free energy adds to each method's energy the zero-point and thermal terms of a rigid rotor and harmonic oscillator, with Grimme's free-rotor entropy for soft modes, at 1 mol/L. Each state is the lowest arrangement that was found for it, with no symmetry number or entropy of conformers, so values are for one bond. Changes of conformer and of hydrogen bonds, the moves of protons away from an intermediate's centre or within the reactants' and products' complexes, and a metal's uptake of water are all taken to be fast.", "barriers_and_rates": "The barrier is the largest rise in free energy along the path, from the separate reactants, their complex, or any intermediate that is reached before that rise's top. B3LYP-D4, with estimated thermal terms, judges which minima off the path are so reached. But where such a minimum seemed deep enough to raise the barrier, and its way in lay within about 30 kJ/mol of that top, ωB97M-V at 25 °C settles it for all methods. Every method's barrier is along the path that is lowest by ωB97M-V, which needn't be its own lowest. Rates are Eyring's, with no tunnelling or recrossing. The continuum is that of pure water at 25 °C at every temperature, which is a rough stand-in for a hot or concentrated bath, and its own entropy is counted in the energy. Bringing molecules together costs a gas's entropy here, so a barrier from the separate reactants probably grows too fast with temperature, by roughly 15 kJ/mol in 100 K, and these rates give no reliable activation energy."}, "known_errors": "These calculations missed their check against measurements, in every method. On 31 measured rates of molecules in water, ωB97M-V's barriers are 13 kJ/mol (17%) off on average, which is over a hundredfold in rate. It orders 49 of 53 clearly different pairs of molecules' rates rightly, but its differences are about as far off as the measured ones are large. Against 19 etch rates of Si, Ge and their compounds, each taken as one site's barrier, it's 27 kJ/mol (30%) off, and orders only 16 of 21 clear pairs rightly, so it doesn't predict selectivities. Its 22 activation energies are 30 kJ/mol (51%) too low on average. No molecule tested an oxidation, fluoride's attack on Si, or any bond of Si or Ge but Si–O, and nothing tested HfO₂, ZrO₂, a low-k film or any III–V compound but AlN. For Si–N bonds, ωB97M-V's barriers are 38 kJ/mol (40%) too low on average against six etch rates of silicon nitride, and they wrongly make it faster than silica in dilute HF. In our own tests, three new searches in place of the one, with an earlier and less thorough way of following them up, moved 102 barriers by 4 kJ/mol (6%) on average, 13 of them by over 10, and by at most 26. Converging and vibrating the structures again in a triple-zeta basis on every atom moved 21 smaller cases' barriers by 1.2 kJ/mol (1.4%) on average, and by at most 4. The forces leave out the grid's response. Adding it, on a finer grid, moved 34 structures' free energies by 0.3 kJ/mol on average (0.4% of a typical barrier), and by at most 3.", "separate_reactants": {"about": "The zero of every level is the cluster alone at 1 mol/L, and the etchant together with its waters at 1 mol/L, each in the continuum.", "cluster": {"centre": "Si2", "centre's_charge": 2.03, "centre's_neighbours": [{"atoms": "Si2–N5", "group": "NH(Si), which leaves", "length_ang": 1.676, "bond_order": 0.83, "charge": -1.22, "hydrogen_bonds_accepted": 0}, {"atoms": "Si2–O1", "group": "OH", "length_ang": 1.615, "bond_order": 0.79, "charge": -0.91, "hydrogen_bonds_accepted": 0, "angle_from_the_leaving_atom": 109}, {"atoms": "Si2–F3", "group": "F", "length_ang": 1.608, "bond_order": 0.63, "charge": -0.58, "hydrogen_bonds_accepted": 0, "angle_from_the_leaving_atom": 114}, {"atoms": "Si2–F4", "group": "F", "length_ang": 1.605, "bond_order": 0.64, "charge": -0.58, "hydrogen_bonds_accepted": 0, "angle_from_the_leaving_atom": 110}], "highest_filled_eV": -10.361, "lowest_empty_eV": 0.695, "imaginary_modes_counted_as_real_per_cm": ["20i"]}, "etchant_with_its_waters": {"molecules": "HF + 3 H₂O", "highest_filled_eV": -11.694}}, "mechanism": "associative: the centre takes a new group, and the bond breaks afterwards", "lowest_path_found": [{"point": "the reactants' complex", "molecules": "Si₂H₅NOF₂ + HF + 3 H₂O", "free_energy_at_25_C_kJ_per_mol": {"ωB97M-V": 21.5, "PBE0-D3(BJ)": 16.4, "r²SCAN-D4": 14.5, "LC-ωPBE-D3(BJ)": 21.9, "CCSD(T)": 24.9, "ωB97M-V in C-PCM": 23.7}, "energy_without_thermal_terms_by_ωB97M-V_kJ_per_mol": -32.0, "centre": "Si2", "centre's_charge": 2.01, "centre's_neighbours": [{"atoms": "Si2–N5", "group": "NH(Si), which leaves", "length_ang": 1.68, "bond_order": 0.83, "charge": -1.22, "hydrogen_bonds_accepted": 0}, {"atoms": "Si2–O1", "group": "OH", "length_ang": 1.613, "bond_order": 0.8, "charge": -0.91, "hydrogen_bonds_accepted": 1, "angle_from_the_leaving_atom": 114}, {"atoms": "Si2–F3", "group": "F", "length_ang": 1.608, "bond_order": 0.63, "charge": -0.58, "hydrogen_bonds_accepted": 0, "angle_from_the_leaving_atom": 114}, {"atoms": "Si2–F4", "group": "F", "length_ang": 1.607, "bond_order": 0.63, "charge": -0.58, "hydrogen_bonds_accepted": 0, "angle_from_the_leaving_atom": 109}]}, {"point": "saddle 1", "what": "Between the two ends of its descents, Si2–F7 forms, H16 moves from O10 to O9 and H22 moves from F7 to O10.", "unstable_mode_per_cm": "104i", "that_mode_mostly_changes": ["Si2–F7", "F7–H22", "O10–H22"], "free_energy_at_25_C_kJ_per_mol": {"ωB97M-V": 34.8, "PBE0-D3(BJ)": 36.3, "r²SCAN-D4": 27.8, "LC-ωPBE-D3(BJ)": 36.7, "CCSD(T)": 44.8, "ωB97M-V in C-PCM": 41.5}, "energy_without_thermal_terms_by_ωB97M-V_kJ_per_mol": -21.9, "centre": "Si2", "centre's_charge": 1.99, "centre's_neighbours": [{"atoms": "Si2–N5", "group": "NH(Si), which leaves", "length_ang": 1.703, "bond_order": 0.79, "charge": -1.2, "hydrogen_bonds_accepted": 1}, {"atoms": "Si2–O1", "group": "OH", "length_ang": 1.627, "bond_order": 0.78, "charge": -0.91, "hydrogen_bonds_accepted": 0, "angle_from_the_leaving_atom": 123}, {"atoms": "Si2–F3", "group": "F", "length_ang": 1.62, "bond_order": 0.6, "charge": -0.6, "hydrogen_bonds_accepted": 0, "angle_from_the_leaving_atom": 103}, {"atoms": "Si2–F4", "group": "F", "length_ang": 1.609, "bond_order": 0.62, "charge": -0.58, "hydrogen_bonds_accepted": 0, "angle_from_the_leaving_atom": 114}, {"atoms": "Si2–F7", "group": "F", "length_ang": 2.418, "bond_order": 0.12, "charge": -0.6, "hydrogen_bonds_accepted": 1, "angle_from_the_leaving_atom": 79}], "other_changing_bonds": [{"atoms": "F7–H22", "length_ang": 1.183, "bond_order": 0.37}, {"atoms": "O9–H16", "length_ang": 1.544, "bond_order": 0.18}, {"atoms": "O10–H16", "length_ang": 1.026, "bond_order": 0.65}, {"atoms": "O10–H22", "length_ang": 1.164, "bond_order": 0.46}]}, {"point": "intermediate 1", "what": "an adduct", "molecules": "Si₂H₅NOF₃⁻ + H₃O⁺ + 2 H₂O", "free_energy_at_25_C_kJ_per_mol": {"ωB97M-V": 7.3, "PBE0-D3(BJ)": 8.8, "r²SCAN-D4": 2.0, "LC-ωPBE-D3(BJ)": 8.5, "CCSD(T)": 14.5, "ωB97M-V in C-PCM": 19.0}, "energy_without_thermal_terms_by_ωB97M-V_kJ_per_mol": -59.7, "centre": "Si2", "centre's_charge": 1.96, "centre's_neighbours": [{"atoms": "Si2–N5", "group": "NH(Si), which leaves", "length_ang": 1.719, "bond_order": 0.77, "charge": -1.2, "hydrogen_bonds_accepted": 0}, {"atoms": "Si2–O1", "group": "OH", "length_ang": 1.696, "bond_order": 0.64, "charge": -0.85, "hydrogen_bonds_accepted": 1, "angle_from_the_leaving_atom": 124}, {"atoms": "Si2–F3", "group": "F", "length_ang": 1.644, "bond_order": 0.59, "charge": -0.61, "hydrogen_bonds_accepted": 0, "angle_from_the_leaving_atom": 121}, {"atoms": "Si2–F4", "group": "F", "length_ang": 1.706, "bond_order": 0.51, "charge": -0.65, "hydrogen_bonds_accepted": 0, "angle_from_the_leaving_atom": 93}, {"atoms": "Si2–F7", "group": "F", "length_ang": 1.737, "bond_order": 0.45, "charge": -0.62, "hydrogen_bonds_accepted": 1, "angle_from_the_leaving_atom": 90}]}, {"point": "saddle 2", "what": "Between the two ends of its descents, H20 moves from O9 to N5.", "unstable_mode_per_cm": "956i", "that_mode_mostly_changes": ["N5–H20", "O9–H20"], "free_energy_at_25_C_kJ_per_mol": {"ωB97M-V": 15.1, "PBE0-D3(BJ)": 12.6, "r²SCAN-D4": 3.2, "LC-ωPBE-D3(BJ)": 14.4, "CCSD(T)": 21.9, "ωB97M-V in C-PCM": 22.3}, "energy_without_thermal_terms_by_ωB97M-V_kJ_per_mol": -49.8, "centre": "Si2", "centre's_charge": 1.98, "centre's_neighbours": [{"atoms": "Si2–N5", "group": "NH(Si), which leaves", "length_ang": 1.796, "bond_order": 0.62, "charge": -1.08, "hydrogen_bonds_accepted": 1}, {"atoms": "Si2–O1", "group": "OH", "length_ang": 1.669, "bond_order": 0.71, "charge": -0.88, "hydrogen_bonds_accepted": 1, "angle_from_the_leaving_atom": 121}, {"atoms": "Si2–F3", "group": "F", "length_ang": 1.632, "bond_order": 0.61, "charge": -0.59, "hydrogen_bonds_accepted": 0, "angle_from_the_leaving_atom": 118}, {"atoms": "Si2–F4", "group": "F", "length_ang": 1.692, "bond_order": 0.5, "charge": -0.63, "hydrogen_bonds_accepted": 0, "angle_from_the_leaving_atom": 90}, {"atoms": "Si2–F7", "group": "F", "length_ang": 1.723, "bond_order": 0.49, "charge": -0.63, "hydrogen_bonds_accepted": 1, "angle_from_the_leaving_atom": 89}], "other_changing_bonds": [{"atoms": "N5–H20", "length_ang": 1.329, "bond_order": 0.4}, {"atoms": "O9–H20", "length_ang": 1.202, "bond_order": 0.44}]}, {"point": "intermediate 2", "what": "an adduct", "molecules": "Si₂H₆NOF₃ + 3 H₂O", "free_energy_at_25_C_kJ_per_mol": {"ωB97M-V": -18.0, "PBE0-D3(BJ)": -14.0, "r²SCAN-D4": -20.2, "LC-ωPBE-D3(BJ)": -16.1, "CCSD(T)": -17.6, "ωB97M-V in C-PCM": -16.3}, "energy_without_thermal_terms_by_ωB97M-V_kJ_per_mol": -85.6, "centre": "Si2", "centre's_charge": 2.01, "centre's_neighbours": [{"atoms": "Si2–N5", "group": "NH₂(Si), which leaves", "length_ang": 1.973, "bond_order": 0.43, "charge": -0.94, "hydrogen_bonds_accepted": 0}, {"atoms": "Si2–O1", "group": "OH", "length_ang": 1.64, "bond_order": 0.74, "charge": -0.91, "hydrogen_bonds_accepted": 1, "angle_from_the_leaving_atom": 87}, {"atoms": "Si2–F3", "group": "F", "length_ang": 1.63, "bond_order": 0.59, "charge": -0.6, "hydrogen_bonds_accepted": 0, "angle_from_the_leaving_atom": 87}, {"atoms": "Si2–F4", "group": "F", "length_ang": 1.63, "bond_order": 0.6, "charge": -0.6, "hydrogen_bonds_accepted": 0, "angle_from_the_leaving_atom": 87}, {"atoms": "Si2–F7", "group": "F", "length_ang": 1.669, "bond_order": 0.56, "charge": -0.62, "hydrogen_bonds_accepted": 0, "angle_from_the_leaving_atom": 178}]}, {"point": "held point 1", "what": "No lower saddle was found for this part, in which Si2–N5 breaks. In its place this is the structure relaxed with Si2–N5 held apart, from which DFT falls to the bonded side when it's let go.", "force_left_on_that_bond_eV_per_ang": 0.08, "free_energy_at_25_C_kJ_per_mol": {"ωB97M-V": -5.4, "PBE0-D3(BJ)": -2.9, "r²SCAN-D4": -11.3, "LC-ωPBE-D3(BJ)": 0.9, "CCSD(T)": -5.7, "ωB97M-V in C-PCM": -2.1}, "energy_without_thermal_terms_by_ωB97M-V_kJ_per_mol": -56.9, "centre": "Si2", "centre's_charge": 2.12, "centre's_neighbours": [{"atoms": "Si2–N5", "group": "NH₂(Si), which leaves", "length_ang": 3.417, "bond_order": 0, "charge": -1.03, "hydrogen_bonds_accepted": 0}, {"atoms": "Si2–O1", "group": "OH", "length_ang": 1.583, "bond_order": 0.85, "charge": -0.93, "hydrogen_bonds_accepted": 1, "angle_from_the_leaving_atom": 75}, {"atoms": "Si2–F3", "group": "F", "length_ang": 1.589, "bond_order": 0.65, "charge": -0.57, "hydrogen_bonds_accepted": 0, "angle_from_the_leaving_atom": 73}, {"atoms": "Si2–F4", "group": "F", "length_ang": 1.595, "bond_order": 0.65, "charge": -0.58, "hydrogen_bonds_accepted": 0, "angle_from_the_leaving_atom": 174}, {"atoms": "Si2–F7", "group": "F", "length_ang": 1.589, "bond_order": 0.65, "charge": -0.57, "hydrogen_bonds_accepted": 0, "angle_from_the_leaving_atom": 72}]}, {"point": "the products' complex", "molecules": "SiH₂O₂F₃⁻ + SiH₆N⁺ + 2 H₂O", "free_energy_at_25_C_kJ_per_mol": {"ωB97M-V": -44.9, "PBE0-D3(BJ)": -40.7, "r²SCAN-D4": -49.2, "LC-ωPBE-D3(BJ)": -41.9, "CCSD(T)": -42.8, "ωB97M-V in C-PCM": -43.2}, "energy_without_thermal_terms_by_ωB97M-V_kJ_per_mol": -115.0, "centre": "Si2", "centre's_charge": 2.01, "centre's_neighbours": [{"atoms": "Si2–N5", "group": "NH₃(Si), which leaves", "length_ang": 3.923, "bond_order": 0, "charge": -0.8, "hydrogen_bonds_accepted": 0}, {"atoms": "Si2–O1", "group": "OH", "length_ang": 1.675, "bond_order": 0.69, "charge": -0.89, "hydrogen_bonds_accepted": 1}, {"atoms": "Si2–F3", "group": "F", "length_ang": 1.711, "bond_order": 0.51, "charge": -0.66, "hydrogen_bonds_accepted": 0}, {"atoms": "Si2–F4", "group": "F", "length_ang": 1.64, "bond_order": 0.59, "charge": -0.61, "hydrogen_bonds_accepted": 0}, {"atoms": "Si2–F7", "group": "F", "length_ang": 1.702, "bond_order": 0.49, "charge": -0.63, "hydrogen_bonds_accepted": 1}, {"atoms": "Si2–O10", "group": "OH", "length_ang": 1.676, "bond_order": 0.68, "charge": -0.89, "hydrogen_bonds_accepted": 1}]}], "barrier": {"at_25_C_kJ_per_mol": {"ωB97M-V": 34.8, "PBE0-D3(BJ)": 36.3, "r²SCAN-D4": 27.8, "LC-ωPBE-D3(BJ)": 36.7, "CCSD(T)": 44.8, "ωB97M-V in C-PCM": 41.5}, "range_over_the_methods_kJ_per_mol": 17.0, "that_range_as_percent_of_ωB97M-V's_barrier": 49, "by_ωB97M-V_it_runs": "from the separate reactants to saddle 1", "its_parts_by_ωB97M-V_kJ_per_mol": {"energy_in_a_vacuum": -14.0, "the_continuum": -7.9, "zero_point_energy": 4.3, "thermal_enthalpy": -1.6, "minus_T_times_entropy": 53.9}, "the_same_rise_by_the_structures'_B3LYP-D4_kJ_per_mol": 37.1}, "rates": [{"celsius": 25, "barrier_by_ωB97M-V_kJ_per_mol": 34.8, "log10_of_the_rate_per_second_with_1_mol_per_L_of_etchant": {"ωB97M-V": 6.7, "PBE0-D3(BJ)": 6.4, "r²SCAN-D4": 7.9, "LC-ωPBE-D3(BJ)": 6.4, "CCSD(T)": 4.9, "ωB97M-V in C-PCM": 5.5}, "log10_of_the_dilute_rate_constant_from_the_separate_reactants_by_ωB97M-V_L_per_mol_s": 6.7}, {"celsius": 80, "barrier_by_ωB97M-V_kJ_per_mol": 45.1, "log10_of_the_rate_per_second_with_1_mol_per_L_of_etchant": {"ωB97M-V": 6.2, "PBE0-D3(BJ)": 6.0, "r²SCAN-D4": 7.2, "LC-ωPBE-D3(BJ)": 5.9, "CCSD(T)": 4.7, "ωB97M-V in C-PCM": 5.2}}], "ways_into_side_wells": [{"from": "the reactants' complex", "to": "an adduct", "point": "saddle 3", "what": "Between the two ends of its descents, Si2–O10 forms.", "unstable_mode_per_cm": "121i", "that_mode_mostly_changes": ["Si2–O10"], "free_energy_at_25_C_kJ_per_mol": {"ωB97M-V": 48.8, "PBE0-D3(BJ)": 53.1, "r²SCAN-D4": 47.5, "LC-ωPBE-D3(BJ)": 53.8, "CCSD(T)": 54.4, "ωB97M-V in C-PCM": 50.9}, "energy_without_thermal_terms_by_ωB97M-V_kJ_per_mol": -17.2, "centre": "Si2", "centre's_charge": 1.97, "centre's_neighbours": [{"atoms": "Si2–N5", "group": "NH(Si), which leaves", "length_ang": 1.742, "bond_order": 0.71, "charge": -1.15, "hydrogen_bonds_accepted": 1}, {"atoms": "Si2–O1", "group": "OH", "length_ang": 1.611, "bond_order": 0.83, "charge": -0.92, "hydrogen_bonds_accepted": 0, "angle_from_the_leaving_atom": 122}, {"atoms": "Si2–F3", "group": "F", "length_ang": 1.637, "bond_order": 0.58, "charge": -0.61, "hydrogen_bonds_accepted": 0, "angle_from_the_leaving_atom": 99}, {"atoms": "Si2–F4", "group": "F", "length_ang": 1.613, "bond_order": 0.62, "charge": -0.58, "hydrogen_bonds_accepted": 0, "angle_from_the_leaving_atom": 116}, {"atoms": "Si2–O10", "group": "OH₂", "length_ang": 2.304, "bond_order": 0.2, "charge": -0.72, "hydrogen_bonds_accepted": 0, "angle_from_the_leaving_atom": 79}]}, {"from": "an adduct", "to": "an adduct", "point": "saddle 4", "what": "Between the two ends of its descents, H12 moves from F7 to N5, H20 moves from O9 to F7 and H22 moves from O10 to O9.", "unstable_mode_per_cm": "697i", "that_mode_mostly_changes": ["O10–H22", "O9–H22"], "free_energy_at_25_C_kJ_per_mol": {"ωB97M-V": 54.4, "PBE0-D3(BJ)": 48.9, "r²SCAN-D4": 40.3, "LC-ωPBE-D3(BJ)": 46.5, "CCSD(T)": 64.7, "ωB97M-V in C-PCM": 58.8}, "energy_without_thermal_terms_by_ωB97M-V_kJ_per_mol": -2.8, "centre": "Si2", "centre's_charge": 1.96, "centre's_neighbours": [{"atoms": "Si2–N5", "group": "NH₂(Si), which leaves", "length_ang": 1.852, "bond_order": 0.54, "charge": -0.99, "hydrogen_bonds_accepted": 0}, {"atoms": "Si2–O1", "group": "OH", "length_ang": 1.653, "bond_order": 0.76, "charge": -0.91, "hydrogen_bonds_accepted": 0, "angle_from_the_leaving_atom": 119}, {"atoms": "Si2–F3", "group": "F", "length_ang": 1.634, "bond_order": 0.6, "charge": -0.59, "hydrogen_bonds_accepted": 0, "angle_from_the_leaving_atom": 112}, {"atoms": "Si2–F4", "group": "F", "length_ang": 1.704, "bond_order": 0.51, "charge": -0.62, "hydrogen_bonds_accepted": 0, "angle_from_the_leaving_atom": 89}, {"atoms": "Si2–O10", "group": "OH", "length_ang": 1.759, "bond_order": 0.54, "charge": -0.81, "hydrogen_bonds_accepted": 1, "angle_from_the_leaving_atom": 91}], "other_changing_bonds": [{"atoms": "N5–H12", "length_ang": 1.082, "bond_order": 0.69}, {"atoms": "F7–H20", "length_ang": 1.37, "bond_order": 0.24}, {"atoms": "O9–H20", "length_ang": 1.059, "bond_order": 0.6}, {"atoms": "O9–H22", "length_ang": 1.192, "bond_order": 0.44}, {"atoms": "O10–H22", "length_ang": 1.227, "bond_order": 0.4}]}, {"from": "the reactants' complex", "to": "an adduct", "point": "saddle 5", "what": "Between the two ends of its descents, Si2–O10 forms, H16 moves from F7 to O8, H17 moves from O8 to N5 and H21 moves from O10 to F7.", "unstable_mode_per_cm": "594i", "that_mode_mostly_changes": ["N5–H17", "O8–H17"], "free_energy_at_25_C_kJ_per_mol": {"ωB97M-V": 63.5, "PBE0-D3(BJ)": 58.0, "r²SCAN-D4": 49.7, "LC-ωPBE-D3(BJ)": 59.2, "CCSD(T)": 73.4, "ωB97M-V in C-PCM": 73.4}, "energy_without_thermal_terms_by_ωB97M-V_kJ_per_mol": 1.3, "centre": "Si2", "centre's_charge": 1.93, "centre's_neighbours": [{"atoms": "Si2–N5", "group": "NH(Si), which leaves", "length_ang": 1.792, "bond_order": 0.63, "charge": -1.11, "hydrogen_bonds_accepted": 1}, {"atoms": "Si2–O1", "group": "OH", "length_ang": 1.659, "bond_order": 0.75, "charge": -0.9, "hydrogen_bonds_accepted": 0, "angle_from_the_leaving_atom": 124}, {"atoms": "Si2–F3", "group": "F", "length_ang": 1.692, "bond_order": 0.52, "charge": -0.64, "hydrogen_bonds_accepted": 0, "angle_from_the_leaving_atom": 91}, {"atoms": "Si2–F4", "group": "F", "length_ang": 1.657, "bond_order": 0.57, "charge": -0.59, "hydrogen_bonds_accepted": 1, "angle_from_the_leaving_atom": 117}, {"atoms": "Si2–O10", "group": "OH", "length_ang": 1.799, "bond_order": 0.51, "charge": -0.83, "hydrogen_bonds_accepted": 1, "angle_from_the_leaving_atom": 87}], "other_changing_bonds": [{"atoms": "N5–H17", "length_ang": 1.403, "bond_order": 0.33}, {"atoms": "F7–H21", "length_ang": 1.04, "bond_order": 0.52}, {"atoms": "O8–H17", "length_ang": 1.147, "bond_order": 0.5}, {"atoms": "O10–H21", "length_ang": 1.366, "bond_order": 0.29}]}, {"from": "intermediate 2", "to": "an adduct", "point": "saddle 6", "what": "Between the two ends of its descents, Si2–O10 forms.", "unstable_mode_per_cm": "90i", "that_mode_mostly_changes": ["Si2–O10"], "free_energy_at_25_C_kJ_per_mol": {"ωB97M-V": 2.4, "PBE0-D3(BJ)": 12.4, "r²SCAN-D4": 3.1, "LC-ωPBE-D3(BJ)": 8.2, "CCSD(T)": 5.9, "ωB97M-V in C-PCM": 5.8}, "energy_without_thermal_terms_by_ωB97M-V_kJ_per_mol": -67.7, "centre": "Si2", "centre's_charge": 1.99, "centre's_neighbours": [{"atoms": "Si2–N5", "group": "NH₂(Si), which leaves", "length_ang": 1.935, "bond_order": 0.46, "charge": -0.94, "hydrogen_bonds_accepted": 0}, {"atoms": "Si2–O1", "group": "OH", "length_ang": 1.673, "bond_order": 0.69, "charge": -0.88, "hydrogen_bonds_accepted": 1, "angle_from_the_leaving_atom": 87}, {"atoms": "Si2–F3", "group": "F", "length_ang": 1.631, "bond_order": 0.58, "charge": -0.6, "hydrogen_bonds_accepted": 0, "angle_from_the_leaving_atom": 92}, {"atoms": "Si2–F4", "group": "F", "length_ang": 1.649, "bond_order": 0.57, "charge": -0.59, "hydrogen_bonds_accepted": 0, "angle_from_the_leaving_atom": 86}, {"atoms": "Si2–F7", "group": "F", "length_ang": 1.668, "bond_order": 0.56, "charge": -0.62, "hydrogen_bonds_accepted": 0, "angle_from_the_leaving_atom": 171}, {"atoms": "Si2–O10", "group": "OH₂", "length_ang": 2.852, "bond_order": 0.07, "charge": -0.8, "hydrogen_bonds_accepted": 0, "angle_from_the_leaving_atom": 86}]}], "net_reaction": {"about": "That bond's reaction with the neutral reagent, between separate molecules in the continuum with no explicit water, each at 1 mol/L but for water, which is pure. Against eight measured equilibria, ωB97M-V's net reactions are 28 kJ/mol (109%) too favourable for the four in which HF replaces a borate's OH, and 6 (47%) off on average for the rest. Against the NBS tables (Wagman et al., J. Phys. Chem. Ref. Data 11, Suppl. 2, 1982), ωB97M-V in SMD hydrates a lone HF 14 kJ/mol (43%) too weakly, and a water 4 kJ/mol (16%) too strongly, which by itself makes the side with HF too high.", "smiles": "F + O[Si](F)(F)N[SiH3] >> N[SiH3] + O[Si](F)(F)F", "free_energy_at_25_C_kJ_per_mol": {"ωB97M-V": -52.2, "PBE0-D3(BJ)": -49.2, "r²SCAN-D4": -58.7, "LC-ωPBE-D3(BJ)": -46.4, "CCSD(T)": -54.6, "ωB97M-V in C-PCM": -54.2}, "energy_without_thermal_terms_by_ωB97M-V_kJ_per_mol": -46.9}, "other_saddles_or_held_points": {"about": "These are the structures' own B3LYP-D4 energies, with no thermal terms, above the reactants' complex. None is on the paths above.", "list": [{"between": ["the products' complex", "an adduct"], "is_a_saddle": true, "energy_kJ_per_mol": 6.4, "changing_bonds_ang": ["Si–N 3.11"]}, {"between": ["an adduct", "an adduct"], "is_a_saddle": true, "energy_kJ_per_mol": 20.0, "changing_bonds_ang": ["Si–F 2.28", "F–H 1.12", "O–H 1.24"]}, {"between": ["an adduct", "an adduct"], "is_a_saddle": true, "energy_kJ_per_mol": 21.9, "changing_bonds_ang": ["O–H 1.45", "O–H 1.05", "O–H 3.45"]}, {"between": ["an adduct", "an adduct"], "is_a_saddle": true, "energy_kJ_per_mol": 27.6, "changing_bonds_ang": ["Si–F 2.26", "F–H 1.11", "O–H 1.24"]}]}, "starts_in_the_search": 9476, "series": ["Si–NHSiH₃, with OH or F on the centre, in which what changes is the number of F groups on the centre", "Si(OH)F₂–NHSiH₃ with each etchant"], "structures_ang": {"the separate cluster": ["O -0.870 -0.679 1.599", "Si -1.295 -0.298 0.088", "F -2.300 0.957 0.136", "F -2.203 -1.433 -0.591", "N 0.084 -0.042 -0.831", "Si 1.683 0.453 -0.330", "H -1.481 -0.571 2.345", "H -0.021 -0.196 -1.838", "H 2.556 -0.709 -0.029", "H 2.287 1.232 -1.436", "H 1.558 1.286 0.887"], "the reactants' complex": ["O -0.678 -1.647 -0.314", "Si 0.870 -1.581 0.133", "F 1.717 -1.738 -1.225", "F 1.307 -2.899 0.943", "N 1.273 -0.217 1.028", "Si 2.639 0.090 2.062", "F -0.825 1.916 0.625", "O -0.710 2.074 -1.751", "O -1.360 -0.325 -2.687", "O -2.354 -0.294 1.154", "H -1.377 -1.193 0.260", "H 0.616 0.567 0.923", "H 3.551 -1.071 1.948", "H 3.341 1.327 1.639", "H 2.220 0.255 3.476", "H -0.790 2.001 -0.424", "H -1.350 2.718 -2.093", "H -0.959 1.188 -2.153", "H -0.801 -0.627 -3.420", "H -1.127 -0.906 -1.929", "H -1.955 0.594 1.024", "H -3.248 -0.233 0.782"], "saddle 1": ["O 1.134 3.087 -0.385", "Si 0.725 1.877 0.624", "F 0.871 2.623 2.055", "F 1.883 0.768 0.752", "N -0.851 1.236 0.694", "Si -1.927 0.670 -0.573", "F 0.580 0.810 -1.541", "O -0.311 -1.342 2.108", "O 0.571 -2.897 0.073", "O 1.478 -1.346 -1.764", "H 1.138 2.844 -1.325", "H -1.368 1.599 1.501", "H -3.259 0.627 0.086", "H -1.605 -0.701 -1.023", "H -2.026 1.587 -1.730", "H 1.116 -1.961 -1.027", "H -1.139 -1.635 2.518", "H -0.527 -0.482 1.688", "H 0.206 -2.361 0.827", "H -0.177 -3.415 -0.261", "H 2.444 -1.314 -1.657", "H 1.045 -0.273 -1.641"], "intermediate 1": ["O 0.636 1.257 1.562", "Si 1.270 1.573 0.021", "F 1.364 3.168 -0.367", "F 2.850 1.636 0.659", "N 1.682 0.349 -1.112", "Si 0.651 -0.450 -2.246", "F -0.360 1.573 -0.580", "O -2.782 0.614 0.133", "O -0.478 -2.701 1.128", "O -1.283 -0.391 1.958", "H 1.310 1.199 2.257", "H 2.650 0.033 -1.093", "H -0.463 -1.193 -1.599", "H 1.491 -1.438 -2.975", "H 0.050 0.468 -3.247", "H -1.999 1.019 -0.300", "H -1.981 -0.076 1.275", "H -3.132 -0.024 -0.509", "H -0.458 -2.685 0.157", "H 0.438 -2.887 1.393", "H -0.954 -1.307 1.646", "H -0.500 0.264 1.841"], "saddle 2": ["O -0.655 -0.531 -1.917", "Si 0.740 0.250 -1.436", "F 1.769 0.871 -2.540", "F 1.559 -1.231 -1.472", "N 1.151 0.423 0.304", "Si 2.533 -0.461 1.007", "F -0.083 1.761 -1.373", "O -2.253 1.877 0.434", "O -0.973 -0.181 1.536", "O -1.622 -2.279 0.051", "H -1.416 0.053 -2.053", "H 1.180 1.415 0.566", "H 3.740 -0.348 0.161", "H 2.790 0.178 2.319", "H 2.150 -1.873 1.209", "H -1.554 2.047 -0.229", "H -2.308 2.689 0.962", "H -1.571 0.570 1.250", "H -1.325 -1.010 1.090", "H 0.057 0.072 0.971", "H -2.563 -2.480 -0.069", "H -1.347 -1.812 -0.770"], "intermediate 2": ["O 0.414 -0.148 -0.350", "Si -0.174 0.312 -1.810", "F 0.725 1.145 -2.886", "F -1.762 0.215 -2.164", "N -0.574 2.055 -0.976", "Si 0.759 2.814 -0.006", "F 0.147 -1.133 -2.579", "O -0.033 -2.883 2.385", "O -1.071 -0.356 2.006", "O 1.465 -2.540 0.120", "H 0.821 -1.059 -0.267", "H -0.892 2.700 -1.710", "H 0.652 2.300 1.370", "H 2.042 2.463 -0.642", "H 0.539 4.276 -0.044", "H -0.598 -0.191 1.160", "H -0.734 -3.547 2.302", "H 0.938 -2.780 0.924", "H -2.011 -0.356 1.770", "H -0.495 -2.011 2.314", "H -1.398 1.933 -0.371", "H 1.242 -3.210 -0.544"], "held point 1": ["O 0.480 -0.922 1.643", "Si -0.922 -1.641 1.790", "F -1.385 -2.469 0.516", "F -0.899 -2.698 2.984", "N -1.346 0.579 -0.773", "Si -1.461 -0.360 -2.210", "F -2.090 -0.638 2.183", "O 2.011 -0.921 -0.364", "O 2.049 1.754 -0.696", "O 0.803 1.928 1.751", "H 1.087 -0.963 0.799", "H -0.475 1.059 -0.554", "H -2.730 -1.128 -2.165", "H -1.456 0.410 -3.489", "H -0.305 -1.289 -2.262", "H -2.141 1.147 -0.484", "H 1.593 -1.330 -1.138", "H 2.085 0.048 -0.581", "H 1.631 1.946 0.180", "H 2.925 2.165 -0.660", "H 0.612 0.971 1.827", "H -0.067 2.352 1.702"], "the products' complex": ["O 0.581 2.480 -0.837", "Si 0.285 1.176 -1.844", "F -0.770 2.112 -2.813", "F 1.256 0.952 -3.147", "N -0.924 -1.505 0.751", "Si -0.490 -3.219 0.308", "F 1.351 0.233 -0.912", "O 1.288 -0.188 1.847", "O 0.298 2.384 1.919", "O -0.923 0.054 -1.544", "H -0.161 -1.041 1.314", "H -1.798 -1.430 1.288", "H 0.783 -3.118 -0.428", "H -1.594 -3.724 -0.528", "H -0.356 -3.957 1.578", "H 0.952 0.720 2.041", "H -1.778 0.267 -1.945", "H 1.600 -0.100 0.926", "H 0.882 3.054 2.305", "H 0.421 2.468 0.943", "H 0.122 3.288 -1.111", "H -1.027 -0.906 -0.110"], "saddle 3": ["O -0.537 2.044 0.506", "Si -0.108 0.919 1.576", "F 0.638 1.893 2.661", "F -1.274 0.373 2.547", "N 1.202 -0.188 1.270", "Si 1.093 -1.963 1.315", "F 2.069 0.305 -1.099", "O -0.301 -0.394 -2.360", "O -1.869 1.790 -1.796", "O -1.155 -0.617 0.216", "H -1.053 1.877 -0.329", "H 1.731 0.133 -0.170", "H 2.403 -2.407 1.850", "H 0.016 -2.433 2.212", "H 0.920 -2.514 -0.044", "H 2.023 0.116 1.806", "H -0.295 -1.134 -2.987", "H 0.634 -0.207 -2.143", "H -1.363 1.067 -2.229", "H -1.711 2.577 -2.340", "H -0.943 -0.608 -0.751", "H -2.122 -0.631 0.289"], "saddle 4": ["O 1.213 -0.643 -2.059", "Si 0.815 -0.962 -0.488", "F 0.442 -2.399 0.194", "F 2.444 -1.214 -0.055", "N 0.742 0.433 0.728", "Si 2.257 1.004 1.556", "F -0.992 -0.238 2.570", "O -1.580 1.235 -2.510", "O -2.509 -1.078 0.886", "O -0.889 -0.769 -0.878", "H 2.163 -0.646 -2.251", "H 0.038 0.159 1.503", "H 3.247 1.390 0.536", "H 1.832 2.186 2.338", "H 2.715 -0.072 2.450", "H 0.274 1.233 0.278", "H -1.143 -0.031 -1.499", "H -1.641 0.950 -3.436", "H -3.269 -0.483 0.771", "H -1.936 -0.709 1.697", "H -2.462 1.583 -2.302", "H -1.760 -0.929 -0.029"], "saddle 5": ["O -1.876 -0.687 2.194", "Si -1.107 -0.529 0.732", "F -1.403 -2.161 0.394", "F -2.000 -0.127 -0.604", "N 0.651 -0.778 0.491", "Si 1.809 -0.135 1.684", "F 0.222 2.584 -0.749", "O 1.209 0.272 -1.764", "O -0.802 -0.592 -3.165", "O -0.731 1.212 0.983", "H -1.875 0.084 2.779", "H 0.838 -1.771 0.325", "H 2.960 -1.067 1.688", "H 1.208 -0.078 3.034", "H 2.257 1.209 1.266", "H 0.999 1.227 -1.621", "H 0.983 -0.219 -0.752", "H 0.493 -0.078 -2.397", "H -1.454 -0.597 -2.439", "H -0.735 -1.517 -3.453", "H -0.200 2.005 0.006", "H -1.445 1.744 1.369"], "saddle 6": ["O -1.522 -0.034 1.104", "Si 0.020 0.017 1.752", "F 0.248 -1.317 2.663", "F 1.499 0.747 1.740", "N 0.600 -0.891 0.145", "Si 2.352 -1.312 -0.035", "F -0.457 1.017 3.000", "O -0.304 0.733 -2.124", "O -2.576 -0.571 -1.398", "O -0.111 2.354 0.123", "H -2.184 0.454 1.617", "H 0.022 -1.736 0.049", "H 3.051 -0.096 -0.487", "H 2.423 -2.371 -1.066", "H 2.856 -1.811 1.258", "H 0.334 -0.315 -0.681", "H -0.001 0.681 -3.042", "H -1.189 0.293 -2.087", "H -3.422 -0.103 -1.471", "H -2.274 -0.412 -0.473", "H 0.781 2.727 0.184", "H -0.146 1.946 -0.769"]}, "run_times": ["search by a learned potential (OrbMol-v2) plus a model of solvation, 4 runs (11 to 22 atoms): 67 to 1,229 s each on 16 vCPUs (AMD EPYC, Intel Xeon).", "convergence of saddles, with the descents to their ends, by B3LYP-D4 in C-PCM water, in PySCF, 11 runs (22 atoms): 265 to 639 s each on 8 vCPUs (AMD EPYC, Intel Xeon).", "relaxation of the lowest candidates by B3LYP-D4 in C-PCM water, in PySCF, 5 runs (22 atoms): 252 to 618 s each on 8 vCPUs (AMD EPYC, Intel Xeon).", "vibrations by B3LYP-D4 in C-PCM water, in PySCF, 11 runs (22 atoms): 402 to 755 s each on 16 vCPUs (AMD EPYC, Intel Xeon).", "def2-TZVPD single points in PySCF, in four functionals in SMD water, and in ωB97M-V also in C-PCM and a vacuum, 19 runs (2 to 22 atoms): 11 to 695 s each on 4 vCPUs (AMD EPYC, Intel Xeon).", "relaxation of the lowest candidates by B3LYP-D4 in C-PCM water, in PySCF, 9 runs (2 to 11 atoms): 12 to 151 s each on 4 vCPUs (AMD EPYC, Intel Xeon).", "vibrations by B3LYP-D4 in C-PCM water, in PySCF, 6 runs (2 to 11 atoms): 7 to 187 s each on 4 vCPUs (AMD EPYC, Intel Xeon).", "search by a learned potential (OrbMol-v2) plus a model of solvation, 3 runs (2 to 7 atoms): 11 to 93 s each on 4 vCPUs (AMD EPYC)."]}